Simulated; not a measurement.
{"formula": "Fe", "space_group": "Fm-3m", "property": "magnetic ground state among collinear orders", "method": {"name": "r²SCAN", "program": "dft", "known_error": "On metals of V to Ni other than oxides and halides in our tests, it told rightly whether a magnet has a net moment or is an antiferromagnet in 82 of 96, made strong magnets' net moments 14% too large on average, and gave moments to 13 of 22 that have no magnetic order."}, "notes": ["The moments are spins alone, and a site's is that within a sphere whose radius is about 0.4 of its atom's shortest bond.", "Moments that are too large can reverse the polarisation's sign, as they do in iron.", "A real form can lie above another if it is made at high pressure or temperature. DFT can also misrank two forms, as r²SCAN puts rutile above anatase, and hcp Co above bcc.", "In our tests r²SCAN made most magnetic metals' net moments too large, a few by over half. A weak moment can be several times too large, and even a large one may not be real."], "caution": "Some of these results are doubtful; see the notes after them.", "structure": {"cell": {"a": 3.649}, "sites": [["Fe", "4a", 0, 0, 0]], "relaxed_in": "r²SCAN", "starting_structure": "a measured one from the Crystallography Open Database"}, "values": {"magnetic_order": "ferromagnetic", "kind_of_order_is_decided_in_this_method": true, "net_moment_μB_per_formula_unit": 2.81, "magnetisation_T": 2.7, "site_moments_μB": {"Fe": 2.93}, "spin_polarisation_at_fermi_level_percent": -65, "list_of_orders": [{"order": "parallel spins", "energy_meV_per_magnetic_atom": 0}, {"order": "spins opposed in 1/3 of the Fe–Fe pairs at 2.58 Å and 1/3 at 3.65 Å", "energy_meV_per_magnetic_atom": 129}, {"order": "spins opposed in 1/4 of the Fe–Fe pairs at 2.58 Å and half at 3.65 Å", "energy_meV_per_magnetic_atom": 171}, {"order": "spins opposed in 2/3 of the Fe–Fe pairs at 2.58 Å and none at 3.65 Å", "energy_meV_per_magnetic_atom": 296}]}, "measured": ["Measured: ordered moment 0.7 μB (γ, for Fe, neutron diffraction).", "Measured: ordered moment 0.7 μB (γ (fcc), for Fe, approximate, metastable γ-Fe at low temperature).", "Measured on Fe (fcc, Fm-3m): saturation moment per atom 2.5 μB (film, metastable fcc, epitaxial, high-spin, lattice constant 3.65 A)."], "ground_state": {"method": "r²SCAN", "program": "dft", "energy_above_hull_meV_per_atom": 102}, "notes_on_the_results": {"notes": ["By their coarse meshes of k-points, the list's energies can be several meV off.", "The polarisation is averaged over about 0.1 eV, and is negative since it favours the minority spin.", "Another structure of this formula, a measured one (COD 9006587) in space group Im-3m, lies 102 meV per atom below the crystal.", "This is the lowest state found from seven collinear starts. The list's distances and energies, per Fe, are from rougher runs with fewer k-points, on the structure relaxed from parallel spins. One opposed order ends in a cell of another shape, which differs from this one by a strain of up to 8%, and lies 66 meV per Fe above this state. That isn't a coupling of the spins. An order that turns over less often, as with two layers up and two down, lies closer to parallel spins, at +66 meV per Fe with the full k-points, but isn't counted as the best other state. The list leaves out further states, from +327 up."]}}